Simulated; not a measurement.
{"formula": "RbMn5Se8", "space_group": "C2/m", "property": "magnetic ground state among collinear orders", "method": {"name": "r²SCAN", "program": "dft", "known_error": "On metals of V to Ni other than oxides and halides in our tests, it told rightly whether a magnet has a net moment or is an antiferromagnet in 82 of 96, made strong magnets' net moments 14% too large on average, and gave moments to 13 of 22 that have no magnetic order. Its competing phases and elements may have used any of our builds. Put on one zero, their energies agreed within 0.13 meV per atom in nine of ten, but about one magnetic run in fifty ended in another state."}, "notes": ["The moments are spins alone, and a site's is that within a sphere whose radius is about 0.4 of its atom's shortest bond.", "A label such as Mn1 counts that element's sites, in the structure's order.", "The polarisation is averaged over about 0.1 eV.", "Without a U, r²SCAN can turn an insulating sulfide or selenide with moments into a metal, as r²SCAN did GaV₄S₈ in our tests, though most such metals had no gap in HSE06 either.", "r²SCAN can give a metal moments that are too large, or that the real one lacks, and can choose the wrong order.", "r²SCAN's large moments on Mn made several metals' volumes over 5% too large in our tests."], "caution": "Some of these results are doubtful; see the notes after them.", "values": {"magnetic_order": "ferromagnetic", "kind_of_order_is_decided_in_this_method": true, "net_moment_μB_per_formula_unit": 20.0, "magnetisation_T": 0.73, "site_moments_μB": {"Mn1": 3.72, "Mn2": 3.99, "Mn3": 3.99, "Se1": -0.12, "Se2": -0.1, "Se3": -0.1, "Se4": -0.09}, "spin_polarisation_at_fermi_level_percent": 100, "whole_band_gap_of_the_insulating_spin_eV": 1.26, "list_of_orders": [{"order": "parallel spins", "energy_meV_per_magnetic_atom": 0}, {"order": "spins opposed in none of the Mn2–Mn3 pairs at 3.22 Å, all of the Mn3–Mn3 pairs at 3.54 Å, none of the Mn1–Mn2 pairs at 3.60 Å, none of the Mn2–Mn2 pairs at 3.91 Å, none of the Mn1–Mn3 pairs at 4.74 Å and none of the Mn2–Mn3 pairs at 4.95 Å", "energy_meV_per_magnetic_atom": 15.6}, {"order": "spins opposed in none of the Mn2–Mn3 pairs at 3.22 Å, all of the Mn3–Mn3 pairs at 3.54 Å, all of the Mn1–Mn2 pairs at 3.60 Å, none of the Mn2–Mn2 pairs at 3.91 Å, all of the Mn1–Mn3 pairs at 4.74 Å and none of the Mn2–Mn3 pairs at 4.95 Å", "energy_meV_per_magnetic_atom": 30}, {"order": "spins opposed in all of the Mn2–Mn3 pairs at 3.22 Å, all of the Mn3–Mn3 pairs at 3.54 Å, all of the Mn1–Mn2 pairs at 3.60 Å, all of the Mn2–Mn2 pairs at 3.91 Å, none of the Mn1–Mn3 pairs at 4.74 Å and all of the Mn2–Mn3 pairs at 4.95 Å", "energy_meV_per_magnetic_atom": 37}]}, "structure": {"cell": {"a": 19.073, "b": 3.757, "c": 9.151, "beta": 104.38}, "sites": [["Rb", "2a", 0, 0, 0], ["Mn", "2d", 0, 0.5, 0.5], ["Mn", "4i", 0.158, 0, 0.4772], ["Mn", "4i", 0.2051, 0, 0.8406], ["Se", "4i", 0.073, 0, 0.6571], ["Se", "4i", 0.2622, 0, 0.3433], ["Se", "4i", 0.3332, 0, 0.0085], ["Se", "4i", 0.4161, 0, 0.6738]], "relaxed_in": "r²SCAN", "starting_structure": "a calculated one, made by putting other elements into a structure from the Materials Project or the Crystallography Open Database and relaxing it with the learned potential PET-OMat"}, "ground_state": {"method": "r²SCAN", "program": "dft", "energy_above_hull_meV_per_atom": 16}, "notes_on_the_results": {"notes": ["By their coarse meshes of k-points, the list's energies can be several meV off.", "This is the lowest state found from 27 collinear starts. The list's distances and energies, per Mn, are from rougher runs with fewer k-points, on the structure relaxed from parallel spins. With the two compared states relaxed and with the full k-points, the best other state lies 8.2 meV per Mn higher. The list leaves out further states, from +38 up.", "It is a half-metal, with its gap in the minority spin."]}}